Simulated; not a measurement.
{"formula": "RuSbS", "space_group": "P2_1/c", "property": "elastic stiffness", "method": {"name": "r²SCAN, from the stresses under strains of about 1% with the atoms relaxed, at 0 K", "program": "dft", "known_error": "In our tests of r²SCAN on semiconductors and insulators without moments, the bulk modulus was typically 6% from the measured one (167 crystals), and the shear modulus 4%, mostly too high (57)."}, "notes": ["The constants are the independent ones, in Voigt's notation, with x along a and y in the plane of a and b.", "The first three moduli are a polycrystal's, as Hill's means of Reuss's and Voigt's bounds, and they give the sound speeds and the Debye temperature. The hydrostatic bulk modulus is a single crystal's, in the limit of zero pressure. The minimum conductivity is Cahill's estimate of what vibrations alone would carry in the same solid fully disordered, at high temperature, and isn't the crystal's.", "An elastically stable crystal can still have unstable vibrations.", "The values leave out spin–orbit coupling."], "caution": "The crystal's structure or ground state is in some doubt; see the notes after the results.", "values": {"bulk_modulus_GPa": 143, "shear_modulus_GPa": 96.9, "young_modulus_GPa": 237, "poisson_ratio": 0.22, "elastically_stable": true, "elastic_constants_GPa": {"C11": 274, "C12": 75.3, "C13": 72.9, "C22": 315, "C23": 60.9, "C33": 280, "C44": 86.1, "C55": 85.9, "C66": 106, "C15": 16.8, "C25": -17.6, "C35": -8.3, "C46": -22.2}, "density_g_per_cm3": 7.63, "hydrostatic_bulk_modulus_GPa": 143, "bulk_modulus_bounds_GPa": [143, 143], "shear_modulus_bounds_GPa": [94.3, 99.5], "universal_anisotropy_index": 0.28, "bulk_over_shear_modulus": 1.47, "young_moduli_along_x_y_z_GPa": [237, 283, 254], "linear_compressibilities_along_x_y_z_per_TPa": [2.39, 2.13, 2.49], "longitudinal_sound_speed_km_per_s": 5.97, "transverse_sound_speed_km_per_s": 3.56, "mean_sound_speed_km_per_s": 3.95, "debye_temperature_K": 444, "minimum_lattice_thermal_conductivity_W_per_m_K": 1.0}, "measured": ["Measured: density 7.76 g/cm³ (arsenopyrite type, 298 K, X-ray density)."], "structure": {"cell": {"a": 6.221, "b": 6.158, "c": 6.232, "beta": 111.59}, "sites": [["Ru", "4e", 0.204, 0.0124, 0.1974], ["Sb", "4e", 0.3506, 0.6287, 0.1291], ["S", "4e", 0.1471, 0.1321, 0.8204]], "relaxed_in": "r²SCAN", "starting_structure": "a calculated one from the Materials Project"}, "ground_state": {"method": "r²SCAN", "program": "dft", "energy_above_hull_meV_per_atom": 0, "magnetic_order": "none"}, "notes_on_the_results": {"notes": ["The remaining notes are on the crystal's structure and ground state.", "Without spin–orbit coupling, a narrow gap in r²SCAN of a compound of Sb, Te, Hg or Tl can be too wide as well as too narrow."]}, "run_times": {"this_property": ["r²SCAN relaxation in a fixed cell for the elastic constants, 8 runs (12 atoms, 96 k-points, 5 steps): 10 to 18 s each on 16 vCPUs (AMD EPYC), summing to 1.9 min."]}}